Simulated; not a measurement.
{"formula": "Na2CoGeO4", "space_group": "Pmn2_1", "property": "band gap and magnetic moments under pressure", "method": {"name": "r²SCAN+U (U = 2.3 eV on Co), from cells of slightly less and more volume with the shape and atoms relaxed, at 0 K", "program": "dft", "known_error": "In our tests of r²SCAN on nine mostly stiff crystals without moments, the gap's dE/d ln V was on average 1.0 eV from the measured one and its dE/dP 7 meV per GPa, though a soft crystal's error per GPa can be many times that, and those tests say nothing of a magnet's slopes."}, "notes": ["The remaining notes are on the crystal's structure and ground state.", "A real form can lie above another if it is made at high pressure or temperature. DFT can also misrank two forms, as r²SCAN puts rutile above anatase, and hcp Co above bcc.", "In our tests on oxides, the gap in r²SCAN with a U missed measured ones by 0.5 eV on average, and was about as often too wide as too narrow.", "r²SCAN+U can choose the wrong magnetic order, or give one to a crystal that really has none."], "caution": "The crystal's structure or ground state is in some doubt; see the notes after the results.", "values": {"gap_slope_with_pressure_meV_per_GPa": 21.4, "gap_slope_with_log_volume_eV": -1.69, "least_direct_gap_slope_with_log_volume_eV": -1.69, "log_moment_slope_with_log_volume": 0.03, "hydrostatic_bulk_modulus_GPa": 79.2}, "structure": {"cell": {"a": 6.395, "b": 6.217, "c": 5.347}, "sites": [["Na", "4b", 0.2466, 0.1638, 0], ["Co", "2a", 0, 0.353, 0.491], ["Ge", "2a", 0, 0.655, 0.9861], ["O", "2a", 0, 0.3991, 0.1241], ["O", "2a", 0, 0.6313, 0.6589], ["O", "4b", 0.2285, 0.8018, 0.0692]], "relaxed_in": "r²SCAN+U (U = 2.3 eV on Co)", "starting_structure": "a calculated one from the Materials Project"}, "ground_state": {"method": "r²SCAN+U", "program": "dft", "energy_above_hull_meV_per_atom": 28, "band_gap_eV": 2.27, "magnetic_order": "antiferromagnetic"}, "notes_on_the_results": {"notes": ["With 2% less and more volume (steps of 0.02 in ln V), and the shape and atoms relaxed, in the same magnetic order, the pressure changes by +1.65 and −1.52 GPa, which is a bulk modulus of 79.2 GPa. Each 1% of volume changes a by 0.28%, b by 0.24% and c by 0.47%.", "The r²SCAN+U gap changes by +34 meV when squeezed and by −33 meV when stretched, so dE/d ln V is −1.69 eV and dE/dP is 21.4 meV per GPa.", "The gap stays direct, so the least direct gap has nearly the same slope.", "The integral of the spin density's size, which is 0.37 μB per atom, changes by −0.06% when squeezed and by +0.05% when stretched, so d ln m/d ln V is 0.03.", "The remaining notes are on the crystal's structure and ground state.", "The crystal lies 28 meV per atom above another structure of this formula, a measured one (COD 1530341) in space group Pc."]}, "run_times": {"this_property": ["r²SCAN+U relaxation in a fixed cell, 9 runs (32 atoms, 90 k-points, spin-polarised): from 64 s (2 steps) to 2.1 min (5 steps) on 16 vCPUs (AMD EPYC), summing to 14 min.", "r²SCAN+U single point with band energies, 3 runs (32 atoms, 90 k-points, bands at 56 k-points, spin-polarised): 61 to 78 s each on 16 vCPUs (AMD EPYC), summing to 3.5 min.", "Together these used 4.7 vCPU-hours."]}}